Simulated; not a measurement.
{"series": "Selective deposition: Ru(tmm)(CO)₃ [tricarbonyl(trimethylenemethane)ruthenium] on a layer of each inhibitor on hydroxylated monoclinic HfO₂(-111), with 2.3 terminal OH and 2.3 bridging OH per nm²", "what_changes": "the inhibitor", "about": "These values are gathered from the members' own records, and the series may have further members that aren't given here. A pair of members is compared in the methods that have both. The methods disagree on it if two put it in opposite orders, each by more than any stated margin, and it's otherwise too close to tell if one is within that margin. Signs are counted likewise. A percentage is null where the mean size is within the margin. Agreement between methods doesn't show that they're right.", "quantities": [{"quantity": "the whole precursor's adsorption energy on the full layer, in eV", "methods_and_checks": ["Plane-wave PAW DFT on slabs in the DFT code. Learned potentials proposed the structures, r²SCAN+rVV10 converged them, and any other method is a single point on those. Energies have no zero-point terms. Each member has the fastest of its searched reactions, by transition-state theory at 250 °C and 10 Pa, so the sort can change along the series. A product can fall back until its by-product leaves, or until a further step uses it up, which is assumed to take a second. An H atom that splits off an arriving molecule on a metal is assumed not to return. The layer is one packing in a small periodic cell, on an ideal slab, and a missing molecule repeats in every cell. A real layer has a range of gaps, and boundaries and dirt, and can spread aside to make room. A co-reactant can also change it, as by hydrolysing a silane's remaining ligands. So these numbers don't say whether a real film grows. No barrier in a layer has been checked against a measurement. Forty cases on layers were searched again, from another seed and with twice the effort. In r²SCAN+rVV10, 76 bound states moved by 0.06 eV on average (5% of the binding), and three were lower by 0.2 to 0.9 eV. 126 reactions' tops moved by 0.15 eV (13% of their mean distance from the gas's level): 12 were lower by 0.2 to 1.3 eV, and 14 higher by 0.2 to 1.0. So the fastest rate at 250 °C moved over a hundredfold on 17 of 75 faces. Both searches share their potentials and their rules for sites, and can miss the same path. These are calculated steps on ideal slabs, and no forecast of whether or where a film grows, even where the methods agree. A rule that we built on such steps called 22 of 50 published cases of selective deposition rightly (44%), where always saying “no selectivity” gets 25."], "members": [{"member": "BuSH [butanethiol]", "r²SCAN+rVV10": -0.5, "rev-vdW-DF2": -0.4, "optB88-vdW": -0.65, "HSE06-D3(BJ)": -0.49, "ωB97M-V": -0.57}, {"member": "SiMe₃(NMe₂) [(dimethylamino)trimethylsilane]", "r²SCAN+rVV10": -0.44, "rev-vdW-DF2": -0.36, "optB88-vdW": -0.55, "HSE06-D3(BJ)": -0.47, "ωB97M-V": -0.49}, {"member": "aniline", "r²SCAN+rVV10": -0.46, "rev-vdW-DF2": -0.38, "optB88-vdW": -0.57, "HSE06-D3(BJ)": -0.47, "ωB97M-V": -0.51}], "agreement": {"margin": 0.1, "all methods": {"on_each_member's_sign": {"agree": 3, "disagree": 0}, "on_each_pair's_order": {"agree": 0, "disagree": 0, "too_close_to_tell": 3}}, "rev-vdW-DF2 against r²SCAN+rVV10": {"on_each_member's_sign": {"agree": 3, "disagree": 0}, "on_each_pair's_order": {"agree": 0, "disagree": 0, "too_close_to_tell": 3}, "mean_difference": 0.0867, "mean_absolute_difference_as_percent_of_the_mean_size": 18.6, "mean_absolute_difference_in_changes_between_members_as_percent_of_their_mean_size": null}, "optB88-vdW against r²SCAN+rVV10": {"on_each_member's_sign": {"agree": 3, "disagree": 0}, "on_each_pair's_order": {"agree": 0, "disagree": 0, "too_close_to_tell": 3}, "mean_difference": -0.123, "mean_absolute_difference_as_percent_of_the_mean_size": 26.4, "mean_absolute_difference_in_changes_between_members_as_percent_of_their_mean_size": null}, "HSE06-D3(BJ) against r²SCAN+rVV10": {"on_each_member's_sign": {"agree": 3, "disagree": 0}, "on_each_pair's_order": {"agree": 0, "disagree": 0, "too_close_to_tell": 3}, "mean_difference": -0.01, "mean_absolute_difference_as_percent_of_the_mean_size": 3.6, "mean_absolute_difference_in_changes_between_members_as_percent_of_their_mean_size": null}, "ωB97M-V against r²SCAN+rVV10": {"on_each_member's_sign": {"agree": 3, "disagree": 0}, "on_each_pair's_order": {"agree": 0, "disagree": 0, "too_close_to_tell": 3}, "mean_difference": -0.0567, "mean_absolute_difference_as_percent_of_the_mean_size": 12.1, "mean_absolute_difference_in_changes_between_members_as_percent_of_their_mean_size": null}}}, {"quantity": "the energy of the fastest reaction's top on the full layer, from the reactants, in eV", "methods_and_checks": ["Plane-wave PAW DFT on slabs in the DFT code. Learned potentials proposed the structures, r²SCAN+rVV10 converged them, and any other method is a single point on those. Energies have no zero-point terms. Each member has the fastest of its searched reactions, by transition-state theory at 250 °C and 10 Pa, so the sort can change along the series. A product can fall back until its by-product leaves, or until a further step uses it up, which is assumed to take a second. An H atom that splits off an arriving molecule on a metal is assumed not to return. The layer is one packing in a small periodic cell, on an ideal slab, and a missing molecule repeats in every cell. A real layer has a range of gaps, and boundaries and dirt, and can spread aside to make room. A co-reactant can also change it, as by hydrolysing a silane's remaining ligands. So these numbers don't say whether a real film grows. No barrier in a layer has been checked against a measurement. Forty cases on layers were searched again, from another seed and with twice the effort. In r²SCAN+rVV10, 76 bound states moved by 0.06 eV on average (5% of the binding), and three were lower by 0.2 to 0.9 eV. 126 reactions' tops moved by 0.15 eV (13% of their mean distance from the gas's level): 12 were lower by 0.2 to 1.3 eV, and 14 higher by 0.2 to 1.0. So the fastest rate at 250 °C moved over a hundredfold on 17 of 75 faces. Both searches share their potentials and their rules for sites, and can miss the same path. These are calculated steps on ideal slabs, and no forecast of whether or where a film grows, even where the methods agree. A rule that we built on such steps called 22 of 50 published cases of selective deposition rightly (44%), where always saying “no selectivity” gets 25."], "members": [{"member": "BuSH [butanethiol]", "note": "[C₄H₉S]* + Ru(tmm)(CO)₃ → [C₄H₉S]Ru(tmm)(CO)₂* + CO, where the inhibitor's group is in square brackets.", "r²SCAN+rVV10": 1.31, "rev-vdW-DF2": 1.46, "optB88-vdW": 1.05, "HSE06-D3(BJ)": 1.4, "ωB97M-V": 1.25}, {"member": "SiMe₃(NMe₂) [(dimethylamino)trimethylsilane]", "note": "Ru(tmm)(CO)₃ → RuC₇H₆O₃*, with new covalent bonds. Somewhere on its path other bonds changed too, or an inhibitor was pushed up.", "r²SCAN+rVV10": 3.03, "rev-vdW-DF2": 3.33, "optB88-vdW": 3.15, "HSE06-D3(BJ)": 3.05, "ωB97M-V": 3.09}, {"member": "aniline", "note": "[C₆H₆N]* + Ru(tmm)(CO)₃ → [C₆H₆N]Ru(tmm)(CO)₂* + CO, where the inhibitor's group is in square brackets. Its top is a constrained structure, and no saddle. Somewhere on its path other bonds changed too, or an inhibitor was pushed up.", "r²SCAN+rVV10": 6.13, "rev-vdW-DF2": 6.49, "optB88-vdW": 6.23, "HSE06-D3(BJ)": 6.26, "ωB97M-V": 6.11}], "agreement": {"margin": 0.1, "all methods": {"on_each_member's_sign": {"agree": 3, "disagree": 0}, "on_each_pair's_order": {"agree": 3, "disagree": 0}}, "rev-vdW-DF2 against r²SCAN+rVV10": {"on_each_member's_sign": {"agree": 3, "disagree": 0}, "on_each_pair's_order": {"agree": 3, "disagree": 0}, "mean_difference": 0.27, "mean_absolute_difference_as_percent_of_the_mean_size": 7.7, "mean_absolute_difference_in_changes_between_members_as_percent_of_their_mean_size": 4.4}, "optB88-vdW against r²SCAN+rVV10": {"on_each_member's_sign": {"agree": 3, "disagree": 0}, "on_each_pair's_order": {"agree": 3, "disagree": 0}, "mean_difference": -0.0133, "mean_absolute_difference_as_percent_of_the_mean_size": 4.6, "mean_absolute_difference_in_changes_between_members_as_percent_of_their_mean_size": 7.9}, "HSE06-D3(BJ) against r²SCAN+rVV10": {"on_each_member's_sign": {"agree": 3, "disagree": 0}, "on_each_pair's_order": {"agree": 3, "disagree": 0}, "mean_difference": 0.08, "mean_absolute_difference_as_percent_of_the_mean_size": 2.3, "mean_absolute_difference_in_changes_between_members_as_percent_of_their_mean_size": 2.3}, "ωB97M-V against r²SCAN+rVV10": {"on_each_member's_sign": {"agree": 3, "disagree": 0}, "on_each_pair's_order": {"agree": 3, "disagree": 0}, "mean_difference": -0.00667, "mean_absolute_difference_as_percent_of_the_mean_size": 1.3, "mean_absolute_difference_in_changes_between_members_as_percent_of_their_mean_size": 2.5}}}, {"quantity": "the whole precursor's adsorption energy on the layer with one molecule missing, in eV", "methods_and_checks": ["Plane-wave PAW DFT on slabs in the DFT code. Learned potentials proposed the structures, r²SCAN+rVV10 converged them, and any other method is a single point on those. Energies have no zero-point terms. Each member has the fastest of its searched reactions, by transition-state theory at 250 °C and 10 Pa, so the sort can change along the series. A product can fall back until its by-product leaves, or until a further step uses it up, which is assumed to take a second. An H atom that splits off an arriving molecule on a metal is assumed not to return. The layer is one packing in a small periodic cell, on an ideal slab, and a missing molecule repeats in every cell. A real layer has a range of gaps, and boundaries and dirt, and can spread aside to make room. A co-reactant can also change it, as by hydrolysing a silane's remaining ligands. So these numbers don't say whether a real film grows. No barrier in a layer has been checked against a measurement. Forty cases on layers were searched again, from another seed and with twice the effort. In r²SCAN+rVV10, 76 bound states moved by 0.06 eV on average (5% of the binding), and three were lower by 0.2 to 0.9 eV. 126 reactions' tops moved by 0.15 eV (13% of their mean distance from the gas's level): 12 were lower by 0.2 to 1.3 eV, and 14 higher by 0.2 to 1.0. So the fastest rate at 250 °C moved over a hundredfold on 17 of 75 faces. Both searches share their potentials and their rules for sites, and can miss the same path. These are calculated steps on ideal slabs, and no forecast of whether or where a film grows, even where the methods agree. A rule that we built on such steps called 22 of 50 published cases of selective deposition rightly (44%), where always saying “no selectivity” gets 25."], "members": [{"member": "BuSH [butanethiol]", "r²SCAN+rVV10": -0.87, "rev-vdW-DF2": -0.75, "optB88-vdW": -1.1, "HSE06-D3(BJ)": -0.89, "ωB97M-V": -0.98}, {"member": "SiMe₃(NMe₂) [(dimethylamino)trimethylsilane]", "r²SCAN+rVV10": -0.66, "rev-vdW-DF2": -0.31, "optB88-vdW": -0.67, "HSE06-D3(BJ)": -0.61, "ωB97M-V": -0.71}, {"member": "aniline", "r²SCAN+rVV10": -0.57, "rev-vdW-DF2": -0.45, "optB88-vdW": -0.72, "HSE06-D3(BJ)": -0.59}], "agreement": {"margin": 0.1, "all methods": {"on_each_member's_sign": {"agree": 3, "disagree": 0}, "on_each_pair's_order": {"agree": 2, "disagree": 0, "too_close_to_tell": 1}}, "rev-vdW-DF2 against r²SCAN+rVV10": {"on_each_member's_sign": {"agree": 3, "disagree": 0}, "on_each_pair's_order": {"agree": 2, "disagree": 0, "too_close_to_tell": 1}, "mean_difference": 0.197, "mean_absolute_difference_as_percent_of_the_mean_size": 28.1, "mean_absolute_difference_in_changes_between_members_as_percent_of_their_mean_size": 76.7}, "optB88-vdW against r²SCAN+rVV10": {"on_each_member's_sign": {"agree": 3, "disagree": 0}, "on_each_pair's_order": {"agree": 2, "disagree": 0, "too_close_to_tell": 1}, "mean_difference": -0.13, "mean_absolute_difference_as_percent_of_the_mean_size": 18.6, "mean_absolute_difference_in_changes_between_members_as_percent_of_their_mean_size": 73.3}, "HSE06-D3(BJ) against r²SCAN+rVV10": {"on_each_member's_sign": {"agree": 3, "disagree": 0}, "on_each_pair's_order": {"agree": 2, "disagree": 0, "too_close_to_tell": 1}, "mean_difference": 0.00333, "mean_absolute_difference_as_percent_of_the_mean_size": 4.3, "mean_absolute_difference_in_changes_between_members_as_percent_of_their_mean_size": 23.3}, "ωB97M-V against r²SCAN+rVV10": {"on_each_member's_sign": {"agree": 2, "disagree": 0}, "on_each_pair's_order": {"agree": 1, "disagree": 0}, "mean_difference": -0.08, "mean_absolute_difference_as_percent_of_the_mean_size": 10.5, "mean_absolute_difference_in_changes_between_members_as_percent_of_their_mean_size": 28.6}}}, {"quantity": "the energy of the fastest reaction's top on the layer with one molecule missing, from the reactants, in eV", "methods_and_checks": ["Plane-wave PAW DFT on slabs in the DFT code. Learned potentials proposed the structures, r²SCAN+rVV10 converged them, and any other method is a single point on those. Energies have no zero-point terms. Each member has the fastest of its searched reactions, by transition-state theory at 250 °C and 10 Pa, so the sort can change along the series. A product can fall back until its by-product leaves, or until a further step uses it up, which is assumed to take a second. An H atom that splits off an arriving molecule on a metal is assumed not to return. The layer is one packing in a small periodic cell, on an ideal slab, and a missing molecule repeats in every cell. A real layer has a range of gaps, and boundaries and dirt, and can spread aside to make room. A co-reactant can also change it, as by hydrolysing a silane's remaining ligands. So these numbers don't say whether a real film grows. No barrier in a layer has been checked against a measurement. Forty cases on layers were searched again, from another seed and with twice the effort. In r²SCAN+rVV10, 76 bound states moved by 0.06 eV on average (5% of the binding), and three were lower by 0.2 to 0.9 eV. 126 reactions' tops moved by 0.15 eV (13% of their mean distance from the gas's level): 12 were lower by 0.2 to 1.3 eV, and 14 higher by 0.2 to 1.0. So the fastest rate at 250 °C moved over a hundredfold on 17 of 75 faces. Both searches share their potentials and their rules for sites, and can miss the same path. These are calculated steps on ideal slabs, and no forecast of whether or where a film grows, even where the methods agree. A rule that we built on such steps called 22 of 50 published cases of selective deposition rightly (44%), where always saying “no selectivity” gets 25."], "members": [{"member": "BuSH [butanethiol]", "note": "Ru(tmm)(CO)₃ → Ru(tmm)(CO)₂* + CO.", "r²SCAN+rVV10": 0.64, "rev-vdW-DF2": 0.81, "optB88-vdW": 0.39, "HSE06-D3(BJ)": 0.64, "ωB97M-V": 0.41}, {"member": "SiMe₃(NMe₂) [(dimethylamino)trimethylsilane]", "note": "Ru(tmm)(CO)₃ → RuC₇H₆O₃*, with new covalent bonds. Somewhere on its path other bonds changed too, or an inhibitor was pushed up.", "r²SCAN+rVV10": 0.21, "rev-vdW-DF2": 0.61, "optB88-vdW": 0.27, "HSE06-D3(BJ)": 0.33, "ωB97M-V": 0.33}, {"member": "aniline", "note": "Ru(tmm)(CO)₃ → RuC₇H₆O₃*, with new covalent bonds. Somewhere on its path other bonds changed too, or an inhibitor was pushed up.", "r²SCAN+rVV10": 0.79, "rev-vdW-DF2": 1.04, "optB88-vdW": 0.68, "HSE06-D3(BJ)": 0.94}], "agreement": {"margin": 0.1, "all methods": {"on_each_member's_sign": {"agree": 3, "disagree": 0}, "on_each_pair's_order": {"agree": 2, "disagree": 0, "too_close_to_tell": 1}}, "rev-vdW-DF2 against r²SCAN+rVV10": {"on_each_member's_sign": {"agree": 3, "disagree": 0}, "on_each_pair's_order": {"agree": 3, "disagree": 0}, "mean_difference": 0.273, "mean_absolute_difference_as_percent_of_the_mean_size": 50.0, "mean_absolute_difference_in_changes_between_members_as_percent_of_their_mean_size": 39.7}, "optB88-vdW against r²SCAN+rVV10": {"on_each_member's_sign": {"agree": 3, "disagree": 0}, "on_each_pair's_order": {"agree": 3, "disagree": 0}, "mean_difference": -0.1, "mean_absolute_difference_as_percent_of_the_mean_size": 25.6, "mean_absolute_difference_in_changes_between_members_as_percent_of_their_mean_size": 53.4}, "HSE06-D3(BJ) against r²SCAN+rVV10": {"on_each_member's_sign": {"agree": 3, "disagree": 0}, "on_each_pair's_order": {"agree": 3, "disagree": 0}, "mean_difference": 0.09, "mean_absolute_difference_as_percent_of_the_mean_size": 16.5, "mean_absolute_difference_in_changes_between_members_as_percent_of_their_mean_size": 25.9}, "ωB97M-V against r²SCAN+rVV10": {"on_each_member's_sign": {"agree": 2, "disagree": 0}, "on_each_pair's_order": {"agree": 0, "disagree": 0, "too_close_to_tell": 1}, "mean_difference": -0.055, "mean_absolute_difference_as_percent_of_the_mean_size": 41.2, "mean_absolute_difference_in_changes_between_members_as_percent_of_their_mean_size": 81.4}}}]}